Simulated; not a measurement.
{"formula": "KLi6IrO6", "space_group": "R-3m", "property": "band gap and magnetic moments under pressure", "method": {"name": "r²SCAN, from cells of slightly less and more volume with the shape and atoms relaxed, at 0 K", "program": "dft", "known_error": "In our tests of r²SCAN on nine mostly stiff crystals without moments, the gap's dE/d ln V was on average 1.0 eV from the measured one and its dE/dP 7 meV per GPa, though a soft crystal's error per GPa can be many times that, and those tests say nothing of a magnet's slopes."}, "notes": ["The slopes leave out spin–orbit coupling, which can change them.", "The remaining notes are on the crystal's structure and ground state.", "The magnetic orders were compared without spin–orbit coupling, which is strong on Ir, and can change which is lowest.", "r²SCAN can choose the wrong magnetic order, or give one to a crystal that really has none."], "caution": "Some of these results are doubtful; see the notes after them.", "values": {"gap_slope_with_pressure_meV_per_GPa": -7.3, "gap_slope_with_log_volume_eV": 0.73, "least_direct_gap_slope_with_log_volume_eV": 0.73, "log_moment_slope_with_log_volume": 0.08, "hydrostatic_bulk_modulus_GPa": 101}, "structure": {"cell": {"a": 8.161, "c": 7.107}, "sites": [["K", "3a", 0, 0, 0], ["Li", "18g", 0.3393, 0, 0.5], ["Ir", "3b", 0, 0, 0.5], ["O", "18h", 0.1177, 0.8823, 0.6565]], "relaxed_in": "r²SCAN", "starting_structure": "a calculated one from the Materials Project"}, "ground_state": {"method": "r²SCAN", "program": "dft", "energy_above_hull_meV_per_atom": 0, "band_gap_eV": 0.4, "band_gap_with_spin_orbit_eV": 0.35, "magnetic_order": "antiferromagnetic"}, "notes_on_the_results": {"notes": ["With 1% less and more volume (steps of 0.01 in ln V), and the shape and atoms relaxed, in the same magnetic order, the pressure changes by +1.03 and −0.98 GPa, which is a bulk modulus of 101 GPa. Each 1% of volume changes a by 0.35% and c by 0.30%.", "The r²SCAN gap changes by −7 meV when squeezed and by +7 meV when stretched, so dE/d ln V is 0.73 eV and dE/dP is −7.3 meV per GPa.", "The gap stays direct, so the least direct gap has nearly the same slope.", "The integral of the spin density's size, which is 0.15 μB per atom, changes by −0.08% when squeezed and by +0.07% when stretched, so d ln m/d ln V is 0.08.", "A slope of under 1 eV in the volume is within the method's error, so even its sign is unsure.", "The remaining notes are on the crystal's structure and ground state.", "A distortion to a lower symmetry strains the crystal by up to 1.4% and shifts atoms by up to 0.03 Å, which is averaged out in the structure that is given.", "Without a U, the gap in r²SCAN of a compound with moments on an open d shell can be several times too narrow.", "By the formula's charges, its Ir has four 5d electrons, and in an octahedron spin–orbit coupling usually leaves such an ion with no moment (J = 0). So the real crystal may well have no moments on Ir, and no order of them. In our tests K₂OsBr₆ and Ba₂YIrO₆ kept their moments even with the coupling, though both are really non-magnetic (Warzanowski et al., doi:10.1103/PhysRevB.108.125120, 2023; and Hammerath et al., arXiv:1707.06027, 2017)."]}, "run_times": {"this_property": ["r²SCAN relaxation in a fixed cell, 7 runs (28 atoms, 144 k-points, spin-polarised): from 21 s (2 steps) to 48 s (5 steps) on 16 vCPUs (AMD EPYC), summing to 4.1 min.", "r²SCAN single point with band energies, 3 runs (28 atoms, 144 k-points, bands at 62 k-points, spin-polarised): 23 to 27 s each on 16 vCPUs (AMD EPYC), summing to 76 s.", "Together these used 86 vCPU-minutes."]}}